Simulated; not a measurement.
{"formula": "ZnGa3ON3", "space_group": "P1", "property": "Seebeck coefficient against doping and temperature", "of": {"carriers": "holes"}, "method": {"name": "Boltzmann equation at a constant relaxation time, on r²SCAN's bands with spin–orbit coupling", "program": "The DFT code and BoltzTraP2 26.3.1", "known_error": "In our only tests with gaps over 1 eV in r²SCAN, on three oxides and TiCoSb, whose gaps reach 2.2 eV, it fell short of all 14 measured coefficients, typically by a third. Our checks add no k-points between the lines that a note describes, so a value can occasionally be off by several times what they show, above all where many bands cross near an edge, as in a supercell."}, "notes": ["Each mass is that of one parabolic band with as many holes and the same conductivity or Seebeck coefficient.", "While one sign of carrier conducts, the coefficient depends on how the relaxation time changes with energy, and not on its length. The second set of values has scattering in proportion to the density of states, which in doped crystals missed measurements by more, nearly always falling short, and sometimes had the wrong sign.", "Doping only moves the Fermi level in the static crystal's bands, which is crude at 10²¹ per cm³. Phonon drag and polarons are left out, and whether the crystal can be so doped or so heated isn't calculated.", "The remaining notes are on the crystal's structure and ground state.", "The gap of an oxide of Zn, Cd, In or tetravalent Sn in r²SCAN is often half the real one."], "caution": "Some of these results are doubtful; see the notes after them.", "structure": {"cell": {"a": 6.395, "b": 6.395, "c": 10.393, "alpha": 90.03, "beta": 90.05, "gamma": 119.99}, "sites": [["Zn", "1a", 0, 0, 0], ["Zn", "1a", 0.1609, 0.8238, 0.2469], ["Zn", "1a", 0.4902, 0.496, 0.4992], ["Zn", "1a", 0.6615, 0.8387, 0.7503], ["Ga", "1a", 0.1494, 0.3239, 0.7559], ["Ga", "1a", 0.1569, 0.3376, 0.2557], ["Ga", "1a", 0.1579, 0.8303, 0.7543], ["Ga", "1a", 0.4832, 0.9973, 0.0055], ["Ga", "1a", 0.4829, 0.487, 0.0044], ["Ga", "1a", 0.5011, 0.0031, 0.5057], ["Ga", "1a", 0.6481, 0.828, 0.2561], ["Ga", "1a", 0.6577, 0.3231, 0.7541], ["Ga", "1a", 0.6584, 0.3285, 0.2543], ["Ga", "1a", 0.983, 0.4841, 0.5039], ["Ga", "1a", 0.985, 0.0023, 0.5061], ["Ga", "1a", 0.9913, 0.4963, 0.0042], ["O", "1a", 0.1554, 0.8286, 0.4501], ["O", "1a", 0.4846, 0.4846, 0.7016], ["O", "1a", 0.6442, 0.8216, 0.9498], ["O", "1a", 0.9831, 1.0011, 0.1995], ["N", "1a", 0.1498, 0.326, 0.4403], ["N", "1a", 0.1599, 0.338, 0.9402], ["N", "1a", 0.16, 0.8228, 0.9407], ["N", "1a", 0.4841, 0.9993, 0.69], ["N", "1a", 0.4898, 0.4957, 0.1915], ["N", "1a", 0.4992, 0.0016, 0.1899], ["N", "1a", 0.6564, 0.3294, 0.9406], ["N", "1a", 0.6594, 0.3262, 0.4404], ["N", "1a", 0.6602, 0.8367, 0.441], ["N", "1a", 0.9837, 0.4865, 0.19], ["N", "1a", 0.9896, 0.4962, 0.6905], ["N", "1a", 0.9998, 0.9996, 0.6908]], "relaxed_in": "r²SCAN", "starting_structure": "a calculated one from the Open Quantum Materials Database"}, "values": {"net_doping_per_cm3": [1e+18, 1e+19, 1e+20, 1e+21], "seebeck_coefficient_microvolt_per_K": {"300 K": [610, 413, 228, 90], "600 K": [724, 526, 332, 158], "900 K": [784, 586, 389, 202]}, "seebeck_coefficient_with_scattering_by_density_of_states_microvolt_per_K": {"300 K": [536, 340, 163, 50], "600 K": [652, 454, 262, 103], "900 K": [714, 520, 324, 149]}, "seebeck_coefficient_by_axis_microvolt_per_K": {"best conducting": {"300 K": [587, 391, 209, 94], "600 K": [716, 518, 325, 158], "900 K": [781, 582, 386, 200]}, "second": {"300 K": [648, 450, 256, 86], "600 K": [735, 537, 339, 157], "900 K": [786, 588, 390, 201]}, "third": {"300 K": [592, 396, 213, 91], "600 K": [726, 528, 336, 178], "900 K": [822, 625, 429, 254]}}, "conductivity_over_relaxation_time_1e18_per_ohm_m_s": {"300 K": [0.018, 0.17, 1.6, 15], "600 K": [0.015, 0.15, 1.5, 14], "900 K": [0.014, 0.14, 1.4, 14]}, "conductivity_over_relaxation_time_by_axis_1e18_per_ohm_m_s": {"best conducting": {"300 K": [0.032, 0.32, 2.8, 23], "600 K": [0.025, 0.25, 2.4, 22], "900 K": [0.022, 0.22, 2.2, 21]}, "second": {"300 K": [0.019, 0.19, 2.0, 20], "600 K": [0.02, 0.2, 2.0, 20], "900 K": [0.02, 0.2, 1.9, 19]}, "third": {"300 K": [0.001, 0.0099, 0.09, 0.7], "600 K": [0.00079, 0.0079, 0.078, 0.73], "900 K": [0.00081, 0.0081, 0.081, 0.82]}}, "undoped_seebeck_coefficient_microvolt_per_K": {"900 K": -740}, "undoped_seebeck_coefficient_with_scattering_by_density_of_states_microvolt_per_K": {"900 K": -909}, "undoped_seebeck_coefficient_by_axis_microvolt_per_K": {"best conducting": {"900 K": -627}, "second": {"900 K": -666}, "third": {"900 K": -949}}, "undoped_conductivity_over_relaxation_time_1e18_per_ohm_m_s": {"900 K": 0.00026}, "undoped_conductivity_over_relaxation_time_by_axis_1e18_per_ohm_m_s": {"best conducting": {"900 K": 0.00027}, "second": {"900 K": 0.00026}, "third": {"900 K": 0.00024}}, "undoped_carriers_of_each_sign_per_cm3": {"900 K": 1800000000000000.0}, "fermi_level_below_the_valence_band_top_eV": {"300 K": [-0.12, -0.06, 0.01, 0.12], "600 K": [-0.3, -0.18, -0.06, 0.1], "900 K": [-0.51, -0.33, -0.15, 0.06]}, "conductivity_mass_in_electron_masses": {"300 K": [1.6, 1.6, 1.7, 1.9], "600 K": [1.8, 1.8, 1.9, 2.0], "900 K": [2.0, 2.0, 2.0, 2.1]}, "seebeck_mass_in_electron_masses": {"300 K": [2.5, 2.5, 2.6, 3.2], "600 K": [3.0, 3.0, 3.0, 3.3], "900 K": [3.2, 3.2, 3.2, 3.3]}, "highest_power_factor_over_relaxation_time_1e10_W_per_m_K2_s": {"300 K": 12, "600 K": 36, "900 K": 56}, "doping_at_that_power_factor_per_cm3": {"300 K": 1e+21, "600 K": 1e+21, "900 K": 1e+21}, "seebeck_coefficient_at_that_power_factor_microvolt_per_K": {"300 K": 90, "600 K": 158, "900 K": 202}, "with_a_coefficient_of_at_least_100_microvolt_per_K": {"highest_power_factor_over_relaxation_time_1e10_W_per_m_K2_s": {"300 K": 12}, "doping_at_that_power_factor_per_cm3": {"300 K": 8e+20}, "seebeck_coefficient_at_that_power_factor_microvolt_per_K": {"300 K": 100}}, "gap_of_these_bands_eV": 1.68}, "ground_state": {"method": "r²SCAN", "program": "dft", "energy_above_hull_meV_per_atom": 32, "magnetic_order": "none"}, "notes_on_the_results": {"notes": ["The bands have a gap of 1.68 eV, against a gap of 1.68 eV without spin–orbit coupling.", "Within 0.3 eV of their top, the valence bands have maxima at Γ (one valley), at Γ (one valley, 0.04 eV lower), at the zone-boundary point k = (0, 0, 0.5) (one valley, 0.11 eV lower) and at the zone-boundary point k = (0, 0, 0.5) (one valley, 0.19 eV lower). Here k is in the reciprocal axes of the conventional cell. Valleys with a barrier of under 15 meV between them count as one. Where two bands cross, the interpolation can make the crossing look like a valley.", "The sums count the calculated bands' states within 1.2 eV of the band edges, with BoltzTraP2's limit on the Fermi function's argument (fd._FD_XMAX) set to 60. For the second set, our script finds the mean squared velocity at each energy in bins of 0.005 meV, on up to eight randomly shifted k-meshes.", "BoltzTraP2 interpolated the bands from 832 k-points that symmetry leaves distinct, and misses further points near the edges by about 1 meV. The crystal's lattice planes lie up to 10.4 Å apart, so each k-point near a band edge was put on a line of 12 across the zone, at right angles to those planes. As a check, the sums were repeated with lines of half as many, and with a Fourier series that is smoother from one line to the next, each time with other random shifts. That changes the given tables of Seebeck coefficients and conductivities by 1% or less, with a coefficient's size taken as at least 86 μV/K and at most 500.", "The undoped values hang on the gap, and the coefficient above all on the assumption that electrons and holes have the same relaxation time. At 900 K they hold only for a perfect crystal, since a real one's defects can outnumber so few carriers. At 300 and 600 K so few carriers cross the gap that they aren't given.", "The values without an axis are for grains of all orientations side by side. In so low a symmetry the axes are the conductivity's principal ones, which are found anew at each doping and temperature. It can conduct under 5% as well along the third as it does at best, so the coefficient there is of little use.", "The highest power factor is sought among the dopings of 10¹⁷ to 10²¹ per cm³ that give the coefficient the carriers' own sign, and leave the Fermi level within 0.5 eV of the gap. At 300, 600 and 900 K it is still rising at one of those limits. At 300 K its coefficient is under 100 μV/K in size, so the carriers' own conduction of heat would leave a poor thermoelectric."]}, "run_times": {"this_property": ["r²SCAN+SOC single point with band energies, 4 runs (32 atoms, 32 k-points): from 2.0 min (bands at 122 k-points) to 4.7 min (bands at 131 k-points) on 16 vCPUs, summing to 12 min.", "r²SCAN+SOC single point with band energies, 3 runs (32 atoms, 32 k-points): from 5.5 min (bands at 141 k-points) to 7.2 min (bands at 140 k-points) on 16 vCPUs (Intel Xeon), summing to 18 min.", "BoltzTraP2, band interpolation and Boltzmann transport, 3 runs (32 atoms, 22 bands): from 25 s (529 irreducible k-points) to 42 s (832 irreducible k-points) on 4 vCPUs (AMD EPYC), summing to 96 s.", "BoltzTraP2, band interpolation and search for valleys (32 atoms, 22 bands, 416 irreducible k-points): 7 s on 4 vCPUs (AMD EPYC).", "Together these used 8.1 vCPU-hours."]}}